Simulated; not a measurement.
{"formula": "SrMg14NiO16", "space_group": "P4/mmm", "property": "electric field gradients and quadrupole couplings", "method": {"name": "r²SCAN+U (U = 2.4 eV on Ni)", "program": "our DFT code", "known_error": "In our tests on 74 crystals, none a known magnet or with a U, 83 quadrupole couplings lay typically 10% from the measured ones, but small ones can be far off, and in four salts with nearly degenerate d orbitals Fe's Mössbauer splittings were mostly 1.6 to 3 times too large."}, "notes": ["The gradients are for atoms at rest. Vzz is the tensor's principal value of largest size. A coupling is the size of eQVzz/h, for the isotope's tabulated quadrupole moment Q (Stone, IAEA, INDC(NDS)-0833, 2021). A site's number counts its element's sites in the structure's order.", "The gradient at Ni is less sure than the known error says. In our repeats of gradients over 0.3 × 10²¹ V/m² that passed our other checks, our DFT code's and VASP's sizes differed by over a quarter at 17 of 48 sites of Ni and 12 of 44 of Ir, against 4% of all others.", "The gradients are those of the magnetic state, whose order, uneven filling of the orbitals or slight distortion can give a site a gradient or an asymmetry that the structure's symmetry forbids. Where it makes a site's atoms differ, the largest is given. An NQR line leaves out the hyperfine field of that order, which would split it.", "The remaining notes are on the crystal's structure and ground state.", "In our tests on oxides of divalent Mn or Ni, the gap in r²SCAN with a U was mostly too narrow, by up to 1.8 eV.", "r²SCAN+U can choose the wrong magnetic order, or give one to a crystal that really has none."], "caution": "Some of these results are doubtful; see the notes after them.", "values": {"sites": {"Sr": {"Vzz_1e21_V_per_m2": -14.0, "asymmetry": 0.0, "isotope": "87Sr", "quadrupole_coupling_size_MHz": 103, "highest_NQR_line_MHz": 17.2}, "Mg1": {"Vzz_1e21_V_per_m2": -3.52, "asymmetry": 0.11, "Vzz_axis": "at right angles to c (towards a neighbouring O)", "isotope": "25Mg", "quadrupole_coupling_size_MHz": 16.9, "highest_NQR_line_MHz": 5.07}, "Mg2": {"Vzz_1e21_V_per_m2": -0.51, "asymmetry": 0.52, "Vzz_axis": "at right angles to c", "isotope": "25Mg", "quadrupole_coupling_size_MHz": 2.45, "highest_NQR_line_MHz": 0.701}, "Mg3": {"Vzz_1e21_V_per_m2": 0.36, "asymmetry": 0.91, "Vzz_axis": "along c (towards a neighbouring O)", "isotope": "25Mg", "quadrupole_coupling_size_MHz": 1.74, "highest_NQR_line_MHz": 0.468}, "Mg4": {"Vzz_1e21_V_per_m2": 0.39, "asymmetry": 0.2, "Vzz_axis": "along c (towards a neighbouring O)", "isotope": "25Mg", "quadrupole_coupling_size_MHz": 1.87, "highest_NQR_line_MHz": 0.557}, "Ni": {"Vzz_1e21_V_per_m2": 2.94, "asymmetry": 0.0, "isotope": "61Ni", "quadrupole_coupling_size_MHz": 11.5, "highest_NQR_line_MHz": 5.76}, "O1": {"Vzz_1e21_V_per_m2": -9.79, "asymmetry": 0.0, "isotope": "17O", "quadrupole_coupling_size_MHz": 6.06, "highest_NQR_line_MHz": 1.82}, "O2": {"Vzz_1e21_V_per_m2": 4.45, "asymmetry": 0.0, "isotope": "17O", "quadrupole_coupling_size_MHz": 2.76, "highest_NQR_line_MHz": 0.827}, "O3": {"Vzz_1e21_V_per_m2": 1.19, "asymmetry": 0.18, "isotope": "17O", "quadrupole_coupling_size_MHz": 0.734, "highest_NQR_line_MHz": 0.219}, "O4": {"Vzz_1e21_V_per_m2": -0.22, "asymmetry": 0.91, "isotope": "17O", "quadrupole_coupling_size_MHz": 0.139, "highest_NQR_line_MHz": 0.037}, "O5": {"Vzz_1e21_V_per_m2": -4.13, "asymmetry": 0.13, "isotope": "17O", "quadrupole_coupling_size_MHz": 2.55, "highest_NQR_line_MHz": 0.763}, "O6": {"Vzz_1e21_V_per_m2": 2.03, "asymmetry": 0.58, "isotope": "17O", "quadrupole_coupling_size_MHz": 1.26, "highest_NQR_line_MHz": 0.356}}}, "structure": {"cell": {"a": 8.547, "c": 4.337}, "sites": [["Sr", "1a", 0, 0, 0], ["Mg", "2f", 0, 0.5, 0], ["Mg", "4j", 0.2564, 0.2564, 0], ["Mg", "4m", 0.2598, 0, 0.5], ["Mg", "4o", 0.2526, 0.5, 0.5], ["Ni", "1c", 0.5, 0.5, 0], ["O", "1b", 0, 0, 0.5], ["O", "1d", 0.5, 0.5, 0.5], ["O", "2e", 0, 0.5, 0.5], ["O", "4k", 0.2507, 0.2507, 0.5], ["O", "4l", 0.2721, 0, 0], ["O", "4n", 0.2538, 0.5, 0]], "relaxed_in": "r²SCAN+U (U = 2.4 eV on Ni)", "starting_structure": "a calculated one from the Materials Project"}, "ground_state": {"method": "r²SCAN+U", "program": "our DFT code", "energy_above_hull_meV_per_atom": 99, "magnetic_order": "antiferromagnetic"}, "notes_on_the_results": {"notes": ["Where the asymmetry is near 1, Vzz's sign and axis say little."]}, "run_times": {"this_property": ["Our DFT code, r²SCAN+U single point with electric field gradients (64 atoms, 81 k-points, spin-polarised): 54 s on 16 vCPUs (Intel Xeon)."]}}